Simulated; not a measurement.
{"formula": "SmNbO4", "space_group": "I4_1/a", "property": "the electronic and static permittivities, Born charges and optical vibrations at Γ", "method": {"name": "the dielectric response, starting from the crystal as relaxed in revPBE", "program": "our DFT code", "run_in": "revPBE", "as_run": ["Our DFT code calculated the response to a field and the vibrations at Γ by perturbation theory in revPBE, for the relaxed crystal."], "by_quantity": ["birefringence: revPBE, of the electrons alone, at long wavelengths; in size", "refractive index: revPBE, of the electrons alone, at long wavelengths"], "in_general": "Perturbation theory gives the electronic permittivity and, except in most magnets, the Born charges. Where it can't take the ground state's functional, another stands in. Harmonic vibrations give the ions' part. Against measurements, r²SCAN's electronic permittivity was typically 5% off (HSE06's 2%), at worst 31% high or 66% low, and the top frequency 3%. Across 120 crystals, r²SCAN's static permittivity was typically 4% off below 20, and 21% above. Our DFT code gives the electrons' response and force constants. A repeat uses VASP. Our own scripts take slopes where runs give only forces or Berry phases, impose symmetry and sum rules, find the modes, and apply Gonze and Lee's formulas.", "caveats": ["Our PAW files hold the 4f electrons of Sm in the core, as those of a trivalent ion, so its 4f moments and levels are left out unless a method treats that shell by name."]}, "notes": ["Our DFT code calculated the response to a field and the vibrations at Γ by perturbation theory in revPBE, for the relaxed crystal."], "structure": {"origin_choice": 2, "cell": {"a": 5.349, "c": 11.497}, "sites": [["Sm", "4a", 0, 0.25, 0.125], ["Nb", "4b", 0, 0.25, 0.625], ["O", "16f", 0.1639, 0.0008, 0.2893]], "relaxed_in": "revPBE", "starting_structure": "a calculated one from the Materials Project"}, "values": {"electronic_permittivity": 4.57, "static_permittivity": 17.4, "refractive_index": 2.138, "birefringence": 0.073, "lowest_optical_vibration_at_Γ_in_cm⁻¹": 103, "highest_vibration_at_Γ_without_the_longitudinal_shift_in_cm⁻¹": 778, "highest_vibration_at_Γ_with_the_longitudinal_shift_in_cm⁻¹": 793}, "notes_on_the_results": {"notes": ["Electronic permittivity ε∞, with the ions held: 4.68 in the plane of a and b and 4.36 along c, with a mean of 4.57. Well below the gap and above the vibrations, the mean gives a refractive index of 2.138, and the birefringence is 0.073, with the lower index for a field along c.", "Born charges in e, as means over directions: Sm +4.47, Nb +5.00, O −2.37 (principal values −3.92, −1.82 and −1.36).", "Static permittivity, with the ions free and the cell held: 19.2 in the plane of a and b and 13.8 along c, with a mean of 17.4. Of the 12.8 that the ions add to the mean, 4.31 comes from the vibration at 143 cm⁻¹ (kinetic energy 87% O), 2.59 from that at 168 cm⁻¹ (42% Sm, 34% Nb and 25% O) and 1.85 from that at 206 cm⁻¹ (88% O). The lowest vibration that adds 0.1 or more is at 138 cm⁻¹ (47% Nb, 42% Sm and 11% O), and adds 0.42. The polar vibrations' mean frequency, weighted by what each adds and taken over inverse squares, is 182 cm⁻¹.", "Optical vibrations at Γ, without the longitudinal shift, run from 103 to 778 cm⁻¹, and number 33. The lowest one's kinetic energy is 61% Nb, 21% O and 18% Sm, and the highest one's 100% O. With the field that a long polar wave brings, the highest frequency in any direction is 793 cm⁻¹, and that vibration's kinetic energy is 79% O and 20% Nb."]}, "run_times": {"this_calculation": ["Our DFT code, revPBE DFPT Γ-point phonons, permittivity and Born charges with their ground state (12 atoms, 60 k-points, 72-point k-mesh for the field's response in a reduced basis): 55 s on 16 vCPUs (AMD EPYC)."]}}